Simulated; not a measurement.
{"formula": "NbMnGe", "space_group": "P4/nmm", "property": "relaxed structure and formation energy", "method": {"name": "r²SCAN", "program": "dft", "known_error": "On magnetic metals in our tests, it missed measured formation enthalpies by 0.08 eV per atom and volumes by 2% on average. Its competing phases and elements may have used any of our builds. Put on one zero, their energies agreed within 0.13 meV per atom in nine of ten, but about one magnetic run in fifty ended in another state."}, "notes": ["A learned potential took the relaxation's first steps, and DFT finished it. No distortion of lower symmetry was looked for, except any that an order of spins or orbitals brings, so the crystal may be unstable against one.", "The hull is built from a list of measured and predicted phases of these elements, in the same method. Most of those were relaxed by a learned potential and then loosely by DFT, which in a few left the potential's cell as it was.", "In our tests the cohesive energies of 22 transition metals missed by 0.4 eV per atom on average, and a compound carries its elements' errors in proportion.", "The states at the Fermi level are averaged over about 0.1 eV.", "The formation energy is relative to bcc Nb, antiferromagnetic δ-Mn (lower in r²SCAN than its usual form) and diamond Ge.", "r²SCAN can give a metal moments that are too large, or that the real one lacks, and can choose the wrong order."], "structure": {"origin_choice": 2, "cell": {"a": 3.621, "c": 6.857}, "sites": [["Nb", "2c", 0.25, 0.25, 0.3586], ["Mn", "2a", 0.75, 0.25, 0], ["Ge", "2c", 0.25, 0.25, 0.752]], "relaxed_in": "r²SCAN", "before_relaxation": {"source": "a calculated one from the Alexandria database", "space_group": "P4/nmm", "origin_choice": 2, "cell": {"a": 3.671, "c": 6.698}, "sites": [["Nb", "2c", 0.25, 0.25, 0.3451], ["Mn", "2a", 0.75, 0.25, 0], ["Ge", "2c", 0.25, 0.25, 0.7506]]}}, "values": {"formation_energy_eV_per_atom": -0.376, "energy_above_hull_meV_per_atom": 57, "cohesive_energy_eV_per_atom": 4.89, "band_gap_eV": 0.0, "states_at_fermi_level_per_eV_per_atom": 0.48, "unenhanced_sommerfeld_coefficient_mJ_per_K2_per_mol_of_atoms": 1.13, "density_g_per_cm3": 8.15, "volume_Å3_per_atom": 14.98, "magnetic_order": "ferromagnetic", "kind_of_order_is_decided_in_this_method": true, "net_moment_μB_per_formula_unit": 2.36, "dimensions_of_bonding": 3, "is_polar": false, "nearest_neighbours_Å": {"Mn–Ge": 2.48, "Nb–Ge": 2.67}, "neighbours": {"Nb": "5 Ge (4 at 2.67 and 1 at 2.70 Å), 4 Mn at 3.05 Å and 4 Nb at 3.21 Å", "Mn": "4 Ge at 2.48 Å, 4 Mn at 2.56 Å and 4 Nb at 3.05 Å [cuboctahedron]", "Ge": "4 Mn at 2.48 Å and 5 Nb (4 at 2.67 and 1 at 2.70 Å)"}, "shortest_distances_of_other_pairs_Å": {"Ge–Ge": 3.62}, "lowest_mixture_of_other_formulas": [{"formula": "Nb5Ge3", "space_group": "I4/mcm", "share_of_atoms": 0.533, "formation_energy_eV_per_atom": -0.555, "structure_is_from": "Alexandria"}, {"formula": "Mn5Ge2", "space_group": "Ibam", "share_of_atoms": 0.467, "formation_energy_eV_per_atom": -0.169, "structure_is_from": "the Materials Project"}], "energy_above_that_mixture_meV_per_atom": -1}, "measured": ["Measured on MnNbGe (P-62m): volume 14.94 Å³/atom (diffraction)."], "notes_on_the_results": {"notes": ["The crystal lies 57 meV per atom above another structure of this formula, in space group P-62m. That structure has a formation energy of −0.433 eV per atom and 15.4 Å³ per atom, and is listed with 18 atoms in its primitive cell. On its own mesh of k-points, that structure's gap is zero in r²SCAN."]}, "run_times": {"relaxation_and_ground_state": ["The learned potential PET-OMat, first guess at the structure, which DFT may not use (6 atoms): 12 s on 4 vCPUs (AMD EPYC).", "r²SCAN single point, 14 runs: from 9 s (6 atoms, 100 k-points, spin-polarised) to 42 s (6 atoms, 1,024 k-points, spin-polarised) on 4 vCPUs (Intel Xeon), summing to 4.7 min.", "r²SCAN single point, 11 runs (spin-polarised): from 7 s (12 atoms, 243 k-points, light settings) to 44 s (24 atoms, 256 k-points) on 16 vCPUs (Intel Xeon), summing to 3.6 min.", "r²SCAN relaxation (6 atoms, 392 k-points, spin-polarised, 7 steps): 36 s on 4 vCPUs (Intel Xeon).", "r²SCAN relaxation, 5 runs (spin-polarised): from 16 s (12 atoms, 210 k-points, 6 steps) to 96 s (24 atoms, 256 k-points, 5 steps) on 16 vCPUs (Intel Xeon), summing to 3.0 min.", "r²SCAN single point with band energies (6 atoms, 1,024 k-points, bands at 234 k-points, spin-polarised): 12 s on 16 vCPUs (Intel Xeon).", "Together these used 2.2 vCPU-hours."]}}